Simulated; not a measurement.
{"formula": "Cs3NpSe4", "space_group": "Cmmm", "property": "Mössbauer parameters", "of": {"nucleus": "237Np"}, "method": {"name": "r²SCAN+rVV10", "program": "dft", "known_error": "In our tests its isomer shifts missed 6 measured ones by 6 mm/s on average, of a range of 92."}, "notes": ["The parameters are for atoms at rest. They are calculated with harder PAW data than usual. Velocities are for the γ ray of 59.54 keV. The coupling is eQVzz, for the ground level's tabulated quadrupole moment Q of +3886 mb (Stone, IAEA, INDC(NDS)-0833, 2021).", "The isomer shift is against NpAl₂, from the density at the nucleus by a straight line that is fitted to the measured shifts of 6 sites. So few sites, of which only one is in a metal, make the known error itself unsure. The one of Np(VI) was missed by 16 mm/s when it was left out of the fit. We haven't compared this nucleus's calculated couplings with measured ones.", "Spin–orbit coupling is left out, which can move the gradients at and beside Np. In our tests it moved some heavy elements' by next to nothing, and Bi's in Bi₂Se₃ by over half.", "The gradients are those of the magnetic state, whose order, uneven filling of the orbitals or slight distortion can give a site a gradient or an asymmetry that the structure's symmetry forbids.", "The remaining notes are on the crystal's structure and ground state.", "A partly filled 5f shell has several states in r²SCAN, and a calculation can end in one that is up to 0.1 eV per atom above the lowest, with another gap and another ranking of the magnetic orders.", "The ground state's moments on neptunium are the spins alone, without the orbital moments that spin–orbit coupling brings. The real moments on neptunium, and their order, may be quite different, or they may vanish.", "r²SCAN puts the filled 5f levels of neptunium too high and the empty ones too low, so the real gap may be much wider than r²SCAN's.", "r²SCAN+rVV10 can choose the wrong magnetic order, or give one to a crystal that really has none."], "caution": "The crystal's structure or ground state is in some doubt; see the notes after the results.", "values": {"sites": {"Np": {"isomer_shift_mm_per_s": -10, "quadrupole_coupling_mm_per_s": null}}}, "structure": {"cell": {"a": 9.945, "b": 14.046, "c": 4.411}, "sites": [["Cs", "2a", 0, 0, 0], ["Cs", "4f", 0.25, 0.25, 0.5], ["Np", "2b", 0.5, 0, 0], ["Se", "4h", 0.3091, 0, 0.5], ["Se", "4i", 0, 0.3125, 0]], "relaxed_in": "r²SCAN+rVV10", "starting_structure": "a calculated one from the Alexandria database"}, "ground_state": {"method": "r²SCAN+rVV10", "program": "dft", "energy_above_hull_meV_per_atom": 99, "magnetic_order": "antiferromagnetic"}, "notes_on_the_results": {"notes": ["At Np the calculation gives a quadrupole coupling eQVzz of +30.66 mm/s, from Vzz = +15.7 at 76° to its shortest bond (to Se) and η = 0.29, with Vzz in 10²¹ V/m².", "No quadrupole coupling is given as a value, since the f shell may be partly filled, and this calculation can't be relied on for which of its orbitals are filled.", "No hyperfine field is given, since at Np it usually comes mostly from the 5f electrons' orbital moment, which needs spin–orbit coupling.", "The remaining notes are on the crystal's structure and ground state.", "The ground state's band edges weren't searched for again with spin–orbit coupling, so its gap with that may be too wide."]}, "run_times": {"this_property": ["r²SCAN+rVV10 single point with electric field gradients (32 atoms, 48 k-points, spin-polarised, 800 eV cutoff): 29 min on 32 vCPUs (Intel Xeon)."]}}